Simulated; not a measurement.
{"formula": "NiPd2Pt3", "space_group": "C2/c", "property": "band gap", "method": {"name": "HSE06, without phonons or spin–orbit coupling", "program": "dft", "known_error": "In our tests HSE06 closed several narrow gaps, of up to 0.3 eV, and an optical one of 0.75 eV. A zero can also be false where the real crystal has a lower symmetry."}, "notes": ["The remaining notes are on the crystal's structure and ground state.", "r²SCAN can give a metal moments that are too large, or that the real one lacks, and can choose the wrong order."], "values": {"band_gap_eV": 0.0}, "structure": {"cell": {"a": 13.344, "b": 5.496, "c": 4.777, "beta": 90.03}, "sites": [["Ni", "4e", 0, 0.1289, 0.25], ["Pd", "8f", 0.1628, 0.1211, 0.5786], ["Pt", "4e", 0, 0.6346, 0.25], ["Pt", "8f", 0.164, 0.373, 0.081]], "relaxed_in": "r²SCAN", "starting_structure": "a calculated one from the Alexandria database"}, "ground_state": {"method": "r²SCAN", "program": "dft", "energy_above_hull_meV_per_atom": 44, "band_gap_eV": 0.0, "band_gap_with_spin_orbit_eV": 0.0, "magnetic_order": "ferromagnetic"}, "notes_on_the_results": {"notes": ["Neither spin has a gap at the Fermi level in HSE06."]}, "run_times": {"this_property": ["HSE06 single point with band energies (12 atoms, 90 k-points, bands at 15 k-points, spin-polarised): 3.7 min on 16 vCPUs (Intel Xeon).", "HSE06 single point (12 atoms, 90 k-points, spin-polarised): 2.7 min on 16 vCPUs (Intel Xeon).", "Together these used 1.7 vCPU-hours."]}}